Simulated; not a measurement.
{"formula": "BaCa2O3", "space_group": "P-3m1", "property": "relaxed structure and formation energy", "method": {"name": "r²SCAN", "program": "dft", "known_error": "On oxides and halides in our tests, it missed measured formation enthalpies by 0.07 eV per atom and volumes by 1% on average. Its competing phases and elements may have used any of our builds. Put on one zero, their energies agreed within 0.13 meV per atom in nine of ten, but about one magnetic run in fifty ended in another state."}, "notes": ["A learned potential took the relaxation's first steps, and DFT finished it. No distortion of lower symmetry was looked for, except any that an order of spins or orbitals brings, so the crystal may be unstable against one.", "The hull is built from a list of measured and predicted phases of these elements, in the same method. Most of those were relaxed by a learned potential and then loosely by DFT, which in a few left the potential's cell as it was.", "A label such as O1 counts that element's sites, in the structure's order.", "The formation energy is relative to bcc Ba, fcc Ca and O₂ molecules.", "Our list of phases has no other structure of this formula, so none was compared.", "The gap in r²SCAN is typically 20 to 30% too narrow, by our tests."], "values": {"formation_energy_eV_per_atom": -2.978, "energy_above_hull_meV_per_atom": 88, "cohesive_energy_eV_per_atom": 5.43, "band_gap_eV": 2.9, "gap_is_direct": false, "least_direct_gap_eV": 3.09, "density_g_per_cm3": 4.58, "volume_Å3_per_atom": 16.04, "magnetic_order": "none", "dimensions_of_bonding": 3, "is_polar": false, "nearest_neighbours_Å": {"Ca–O": 2.45, "Ba–O": 2.68}, "neighbours": {"Ba": "6 O at 2.68 Å [BaO₆ octahedron, angles 83 to 97°]", "Ca": "6 O at 2.45 Å [CaO₆ octahedron]", "O1": "6 Ca at 2.45 Å", "O2": "3 Ca at 2.45 Å and 3 Ba at 2.68 Å"}, "shortest_distances_of_other_pairs_Å": {"Ca–Ca": 3.39, "Ba–Ba": 3.55, "Ba–Ca": 3.69}, "lowest_mixture_of_other_formulas": [{"formula": "CaO", "space_group": "Fm-3m", "share_of_atoms": 0.667, "formation_energy_eV_per_atom": -3.219, "structure_is_from": "the Materials Project"}, {"formula": "BaO", "space_group": "Fm-3m", "share_of_atoms": 0.333, "formation_energy_eV_per_atom": -2.759, "structure_is_from": "the Materials Project"}], "energy_above_that_mixture_meV_per_atom": 88}, "structure": {"cell": {"a": 3.546, "c": 8.839}, "sites": [["Ba", "1a", 0, 0, 0], ["Ca", "2d", "1/3", "2/3", 0.3474], ["O", "1b", 0, 0, 0.5], ["O", "2d", "1/3", "2/3", 0.8047]], "relaxed_in": "r²SCAN", "before_relaxation": {"source": "a calculated one from the Open Quantum Materials Database", "space_group": "P-3m1", "cell": {"a": 3.542, "c": 8.803}, "sites": [["Ba", "1a", 0, 0, 0], ["Ca", "2d", "1/3", "2/3", 0.3481], ["O", "1b", 0, 0, 0.5], ["O", "2d", "1/3", "2/3", 0.8021]]}}, "notes_on_the_results": {"notes": ["Through its 6 O, Ba shares edges with 6 Ba and 6 Ca, and corners with 6 Ca. Through its 6 O, Ca shares edges with 3 Ba and 9 Ca, and corners with 3 Ba and 3 Ca (Ca–O–Ca 180°).", "No moments survive from a start with parallel spins.", "The band gap is indirect, from Γ to M. The least direct gap lies at M."]}, "run_times": {"relaxation_and_ground_state": ["The learned potential PET-MAD, first guess at the structure, which DFT may not use (6 atoms): 12 s on 4 vCPUs (AMD EPYC).", "r²SCAN single point, 2 runs (6 atoms): 4 s (144 k-points, spin-polarised) and 8 s (540 k-points) on 4 vCPUs.", "r²SCAN relaxation (6 atoms, 144 k-points, 5 steps): 9 s on 4 vCPUs (Intel Xeon Platinum 8488C).", "r²SCAN single point with band energies, 2 runs (6 atoms, 144 k-points): 4 s (bands at 8 k-points) and 7 s (bands at 69 k-points) on 4 vCPUs (Intel Xeon 6975P-C).", "Together these used 2.9 vCPU-minutes."]}}